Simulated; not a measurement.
{"formula": "Pd3Bi2Sb", "space_group": "Cmcm", "property": "orbital make-up of the electronic states", "method": {"name": "r²SCAN, with Löwdin's projections of the states", "program": "our DFT code", "known_error": "In our tests on 61 crystals, our DFT code and VASP agreed within 0.05 eV on a centre and 1 point on a share nine times in ten, but another choice of orbitals often changes a share by 10 to 60% of itself, and typically moves a centre by 0.1 eV, or by 0.3 for an early metal's d and 0.7 for a metal's p."}, "notes": ["Our DFT code projects the states on free atoms' orbitals, made orthogonal by Löwdin's method, and our own script averages over energy, so counts and shares are approximate.", "A shell's centre is the mean energy of the middle 80% of its filled states, over all its element's atoms, and its marks are the means around their 10% and 90% points. Its count includes its share of the bonds, so a formally empty shell has one too.", "Energies are from the Fermi level, and states are counted down to −12 eV, or −17 for Bi 6s, Bi 6p, Sb 5s and Sb 5p. A shell may have gaps between its marks, so its centre is a mean and needn't be a level. Weight in a distant band can pull a mark far out, and the centre too.", "Densities of states are of both spins, and are converged to about 5%, except beside narrow peaks and in dips. Those at the Fermi level are averaged over about 0.1 eV, so beside a steep edge they take in its tail.", "The rest of the states lies in shells that aren't named, such as most elements' outer s, or in no orbital, as between the atoms. Most metals' empty p shells aren't projected on, so their neighbours' counts and shares take in part of that weight.", "These states are calculated without spin–orbit coupling, which would split Bi 6p and Sb 5p."], "values": {"filled_shells": {"Pd 4d": {"electrons_per_atom": 9.3, "centre_eV": -3.26, "lower_mark_eV": -4.8, "upper_mark_eV": -1.7}, "Bi 6s": {"electrons_per_atom": 1.8, "centre_eV": -11.02, "lower_mark_eV": -12.2, "upper_mark_eV": -4.6}, "Bi 6p": {"electrons_per_atom": 3.1, "centre_eV": -3.26, "lower_mark_eV": -5.5, "upper_mark_eV": -0.6}, "Sb 5s": {"electrons_per_atom": 1.7, "centre_eV": -9.69, "lower_mark_eV": -10.6, "upper_mark_eV": -3.5}, "Sb 5p": {"electrons_per_atom": 3.3, "centre_eV": -3.57, "lower_mark_eV": -5.5, "upper_mark_eV": -0.7}}, "states_at_the_fermi_level_per_eV_per_atom": 0.44, "mean_states_per_eV_per_atom_in_ranges_from_the_fermi_level": {"−1.5 to 0 eV": 0.55, "−0.3 to 0 eV": 0.49, "0 to 0.3 eV": 0.4, "0 to 1.5 eV": 0.4}, "shares_at_the_fermi_level_percent": {"Bi 6p": 39, "Pd 4d": 29, "Sb 5p": 18, "Bi 6s": 5, "Sb 5s": 3, "the rest": 6}, "states_at_the_fermi_level_per_eV_per_atom_of_its_element": {"Pd 4d": 0.26, "Bi 6s": 0.063, "Bi 6p": 0.51, "Sb 5s": 0.074, "Sb 5p": 0.49}}, "structure": {"cell": {"a": 12.512, "b": 7.335, "c": 5.737}, "sites": [["Pd", "4a", 0, 0, 0], ["Pd", "8e", 0.3479, 0, 0], ["Bi", "8g", 0.1724, 0.1645, 0.25], ["Sb", "4c", 0, 0.6806, 0.25]], "relaxed_in": "r²SCAN", "starting_structure": "a calculated one from the Alexandria database"}, "ground_state": {"method": "r²SCAN", "program": "our DFT code", "energy_above_hull_meV_per_atom": 0, "magnetic_order": "none"}, "notes_on_the_results": {"notes": ["Within 1.5 eV of the Fermi level the density of states, per eV and atom and averaged over about 0.1 eV, is highest (0.66) at −0.80 eV. Within 1.5 eV of the Fermi level it is lowest (0.37) at +1.15 eV."]}, "run_times": {"this_property": ["Our DFT code, r²SCAN single point with density of states (12 atoms, 6×6×6 k-mesh, 1,452-point k-mesh for the density of states): 43 s on 16 vCPUs (AMD EPYC)."]}}